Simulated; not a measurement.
{"fragment": "cyclo[CH2CH2CH2CH2CH2CH]", "formula": "C6H11", "face": "RuAl(100)", "about": "Part of a network of reactions for the thermal atomic layer deposition of RuAl on itself. The slab was cut from the crystal at rev-vdW-DF2's lattice (a = 2.993 Å), and is 8.8 Å thick, with its lowest 57% of atoms held and Al outermost. In rev-vdW-DF2 it had the lowest surface energy of 8 endings of 5 low-index faces that aren't polar, each in its smallest cell, at chemical potentials midway between those of the film's equilibria with its two neighbouring solids. In rev-vdW-DF2's tests of this slab with Cl, CO and an adatom, a finer k-mesh than the energies' moved an energy of adsorption by up to 0.02 eV (0.9%), a wider cell (where the site was the same) by 0.02 eV (0.9%), and more held layers by 0.02 eV (1.2%), where the percentages are of those energies' mean size.", "method": "Plane-wave PAW DFT. rev-vdW-DF2 made the structures and vibrations, from starts that learned potentials proposed, and r²SCAN+rVV10, optB88-vdW and RPBE are single points on those structures. optB88-vdW is close kin to rev-vdW-DF2, so their agreement shows little, and RPBE has no dispersion, so it binds large fragments too weakly. A star marks what is adsorbed. Each fragment is alone in its cell on a clean face, where a film that grows is crowded and rough. Energies are electronic, with no zero-point energy unless they say so. The slab is Al48Ru36, with its lowest 48 atoms held, in a cell of 1.07 nm² by 27.5 Å, with a dipole correction. Its k-mesh is 2×2 shifted for structures and 3×3 for energies, which are extrapolated from a Gaussian smearing of 0.2 eV. Each energy had a search for lower electronic states. rev-vdW-DF2's also tested for a magnet, and the other methods have spin only where it found one. Free molecules and solids were relaxed in rev-vdW-DF2 too, in cells and meshes of their own, and each method has one cutoff for them and the slab. Atoms count as bonded within 1.22 times the sum of their covalent radii plus 0.1 Å, and hollows of different stacking aren't told apart. Wavenumbers are with the slab held still, so by the reduced mass the stretch of a bond to one of its atoms is too low, by up to about half where that atom is much the lighter.", "search": "The learned potential PET-MAD relaxed 112 starts, which were made by docking it at random sites. It then tried 96 changes to the lowest. Another learned potential relaxed 144 more starts. DFT relaxed 5 of the proposed structures.", "known_errors": ["Against 9 binding energies of H, O and small molecules on Ru, Rh and Ir, derived from measurements, the mean absolute error was 0.33 eV (29% of the mean size) in rev-vdW-DF2, 0.49 (43%) in r²SCAN+rVV10, 0.33 (29%) in optB88-vdW and 0.29 (25%) in RPBE. In rev-vdW-DF2, all of them were too strong. RPBE's error is mostly that of NH₃ and two alkanes, which it binds too weakly or not at all. In rev-vdW-DF2, 7 differences between them of over 0.2 eV (0.61 on average) were 25% off, and 100% had the right sign. So rev-vdW-DF2 missed our pass mark (0.2 eV and 25%, with differences under 50% off and 85% right in sign). Trends between faces are barely tested. No measured case had a halogen, a precursor or a large ligand, or was on Mo or a compound.", "A random 75 early fragments were searched again, about three times as hard and from another seed. In rev-vdW-DF2 that found a state over 0.1 eV lower (3% of a mean formation energy) in 6 of them, by at most 0.8 eV. The larger ones among them had had about 50 to 65 starts on PET-MAD, where later ones have 112."], "formation_energy_eV": {"reaction": "6 CH4(g) → cyclo[CH2CH2CH2CH2CH2CH]* + 6.5 H2(g)", "rev-vdW-DF2": 3.67, "r²SCAN+rVV10": 4.33, "optB88-vdW": 3.58, "RPBE": 5.26, "range": "1.68 eV, 40% of their mean size (0.75 eV without RPBE)", "signs": "agree"}, "in_rev-vdW-DF2": {"bonded": "C to 1 Al", "bonds_to_the_slab_Å": {"C1–Al(s)": [2.04]}, "own_bonds_Å": {"C1–C3": 1.53, "C3–C6": 1.53, "C6–C9": 1.53, "C9–C12": 1.53, "C1–C15": 1.53, "C12–C15": 1.53}, "bader_charge_e": -0.82, "bader_charges_e": {"C1": -0.58, "C3": 0.03, "C6": 0.05, "C9": 0.05, "C12": 0.05, "C15": 0.03}, "work_function_eV": {"clean": 3.36, "with_it": 3.52}, "largest_move_of_a_slab_atom_Å": 0.29, "poses_and_their_eV_above_it_on_the_structures_mesh": [["C to 1 Al", 0.0], ["C to 1 Al", 0.03]], "structure_Å": "C1 0.00 0.00 2.33; H2 1.02 0.22 2.71; C3 -0.40 -1.38 2.88; H4 -1.37 -1.68 2.40; H5 0.34 -2.14 2.57; C6 -0.60 -1.42 4.40; H7 -0.95 -2.43 4.71; H8 0.37 -1.25 4.89; C9 -1.59 -0.35 4.86; H10 -2.59 -0.57 4.42; H11 -1.72 -0.38 5.95; C12 -1.14 1.04 4.40; H13 -0.18 1.28 4.89; H14 -1.87 1.80 4.72; C15 -0.94 1.08 2.88; H16 -1.95 0.96 2.41; H17 -0.59 2.08 2.58; Al(s) 0.14 0.03 0.29"}, "run_times": ["a search for a fragment's poses with the learned potential PET-MAD (101 atoms): 565 s on 16 vCPUs (AMD EPYC).", "relaxations with a learned potential, and not DFT (101 atoms): 30 s on one shared H100.", "rev-vdW-DF2 relaxation of a slab, 6 runs (84 to 101 atoms): 28 to 293 s each on 16 vCPUs (AMD EPYC).", "rev-vdW-DF2 single point on a slab, with a search for lower electronic states, 3 runs (84 to 101 atoms): 16 to 328 s each on 16 vCPUs (AMD EPYC).", "r²SCAN+rVV10 single point on a slab, with a search for lower electronic states, 2 runs (84 to 101 atoms): 105 to 171 s each on 16 vCPUs (AMD EPYC).", "optB88-vdW single point on a slab, with a search for lower electronic states, 2 runs (84 to 101 atoms): 30 to 66 s each on 16 vCPUs (AMD EPYC).", "RPBE single point on a slab, with a search for lower electronic states, 2 runs (84 to 101 atoms): 25 to 47 s each on 16 vCPUs (AMD EPYC).", "rev-vdW-DF2 force constants of an adsorbate by finite differences in the DFT code, 3 runs (101 atoms): 510 to 766 s each on 16 vCPUs (AMD EPYC)."]}